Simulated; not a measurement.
{"formula": "LaZn2Al3", "space_group": "P6/mmm", "property": "relaxed structure and formation energy", "method": {"name": "r²SCAN", "program": "dft", "known_error": "On alloys and other crystals with few anions or none in our tests, it missed measured formation enthalpies by 0.05 eV per atom and volumes by 1.5% on average. Its competing phases and elements may have used any of our builds. Put on one zero, their energies agreed within 0.13 meV per atom in nine of ten, but about one magnetic run in fifty ended in another state."}, "notes": ["A learned potential took the relaxation's first steps, and DFT finished it. No distortion of lower symmetry was looked for, except any that an order of spins or orbitals brings, so the crystal may be unstable against one.", "The hull is built from a list of measured and predicted phases of these elements, in the same method. Most of those were relaxed by a learned potential and then loosely by DFT, which in a few left the potential's cell as it was.", "The states at the Fermi level are averaged over about 0.1 eV.", "The formation energy is relative to double hcp La, hcp Zn and fcc Al.", "Our list of phases has no other structure of this formula, so none was compared."], "structure": {"cell": {"a": 5.611, "c": 4.184}, "sites": [["La", "1a", 0, 0, 0], ["Zn", "2c", "1/3", "2/3", 0], ["Al", "3g", 0.5, 0, 0.5]], "relaxed_in": "r²SCAN", "before_relaxation": {"source": "a calculated one from the Alexandria database", "space_group": "P6/mmm", "cell": {"a": 5.625, "c": 4.242}, "sites": [["La", "1a", 0, 0, 0], ["Zn", "2c", "1/3", "2/3", 0], ["Al", "3g", 0.5, 0, 0.5]]}}, "values": {"formation_energy_eV_per_atom": -0.364, "energy_above_hull_meV_per_atom": 58, "cohesive_energy_eV_per_atom": 3.31, "band_gap_eV": 0.0, "states_at_fermi_level_per_eV_per_atom": 0.49, "unenhanced_sommerfeld_coefficient_mJ_per_K2_per_mol_of_atoms": 1.15, "density_g_per_cm3": 5.1, "volume_Å3_per_atom": 19.01, "magnetic_order": "none", "dimensions_of_bonding": 3, "is_polar": false, "nearest_neighbours_Å": {"Zn–Al": 2.65, "La–Zn": 3.24}, "neighbours": {"La": "6 Zn at 3.24 Å, 12 Al at 3.50 Å and 2 La at 4.18 Å", "Zn": "6 Al at 2.65 Å, 3 La at 3.24 Å and 3 Zn at 3.24 Å", "Al": "4 Zn at 2.65 Å, 4 Al at 2.81 Å and 4 La at 3.50 Å [icosahedron]"}, "lowest_mixture_of_other_formulas": [{"formula": "LaZn2Al2", "space_group": "I4/mmm", "share_of_atoms": 0.833, "formation_energy_eV_per_atom": -0.507, "structure_is_from": "the Materials Project"}, {"formula": "Al", "share_of_atoms": 0.167}], "energy_above_that_mixture_meV_per_atom": 58}, "notes_on_the_results": {"notes": ["No lower state came from starting with parallel or opposed spins."]}, "run_times": {"relaxation_and_ground_state": ["The learned potential PET-MAD, first guess at the structure, which DFT may not use (6 atoms): 25 s on 4 vCPUs (Intel Xeon).", "r²SCAN single point, 10 runs: from 5 s (6 atoms, 441 k-points, light settings) to 10 s (12 atoms, 245 k-points, spin-polarised, light settings) on 4 vCPUs (AMD EPYC), summing to 70 s.", "r²SCAN single point, 2 runs (12 atoms, spin-polarised, light settings): 8 s (240 k-points) and 9 s (216 k-points) on 16 vCPUs (AMD EPYC).", "r²SCAN relaxation (6 atoms, 441 k-points, 5 steps): 10 s on 4 vCPUs (AMD EPYC).", "r²SCAN relaxation (6 atoms, 972 k-points, 4 steps): 7 s on 16 vCPUs (AMD EPYC).", "r²SCAN single point with band energies (6 atoms, 490 k-points, bands at 171 k-points): 8 s on 4 vCPUs (AMD EPYC).", "Together these used 14 vCPU-minutes."]}}